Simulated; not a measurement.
{"formula": "C14H20CoSi2", "space_group": "P2_1", "property": "magnetic ground state among collinear orders", "method": {"name": "r²SCAN+rVV10", "program": "dft", "known_error": "On insulators without a U in our tests, it told rightly whether a magnet has a net moment or is an antiferromagnet in 124 of 135, missed measured ordered moments by 0.4 μB on average, and gave an order to 9 of 22 that really have none. Its competing phases and elements may have used any of our builds. Put on one zero, their energies agreed within 0.13 meV per atom in nine of ten, but about one magnetic run in fifty ended in another state."}, "notes": ["The moments are spins alone, and a site's is that within a sphere whose radius is about 0.4 of its atom's shortest bond.", "A label such as C5 counts that element's sites, in the structure's order.", "Without a U, the gap in r²SCAN+rVV10 of a compound with moments on an open d shell can be several times too narrow."], "caution": "Some of these results are doubtful; see the notes after them.", "values": {"magnetic_order": "ferromagnetic", "kind_of_order_is_decided_in_this_method": false, "net_moment_μB_per_formula_unit": 1.0, "magnetisation_T": 0.034, "site_moments_μB": {"Co": 0.82, "C5": 0.04, "C12": 0.04}}, "structure": {"cell": {"a": 8.122, "b": 10.163, "c": 8.414, "beta": 89.96}, "sites": [["Co", "2a", 0.2085, -0.0001, 0.0923], ["Si", "2a", 0.1965, 0.0798, 0.7041], ["Si", "2a", 0.4081, 0.9228, 0.755], ["C", "2a", 0.0134, 0.5237, 0.0199], ["C", "2a", 0.0309, 0.5598, 0.8556], ["C", "2a", 0.0397, 0.0057, 0.567], ["C", "2a", 0.08, 0.164, 0.1739], ["C", "2a", 0.1005, 0.1101, 0.9027], ["C", "2a", 0.1658, 0.1907, 0.0275], ["C", "2a", 0.2695, 0.2403, 0.6202], ["C", "2a", 0.2795, 0.8093, 0.0504], ["C", "2a", 0.2797, 0.8334, 0.2187], ["C", "2a", 0.3619, 0.7628, 0.6519], ["C", "2a", 0.3803, 0.4813, 0.2993], ["C", "2a", 0.3986, 0.8919, 0.9738], ["C", "2a", 0.3914, 0.9369, 0.2481], ["C", "2a", 0.4591, 0.9764, 0.0972], ["H", "2a", 0.0093, 0.4139, 0.3849], ["H", "2a", 0.0644, 0.5721, 0.4528], ["H", "2a", 0.0788, 0.4439, 0.0765], ["H", "2a", 0.0954, 0.9836, 0.4516], ["H", "2a", 0.1112, 0.5128, 0.7703], ["H", "2a", 0.1017, 0.211, 0.2872], ["H", "2a", 0.1653, 0.3073, 0.6039], ["H", "2a", 0.201, 0.7385, -0.0084], ["H", "2a", 0.2035, 0.7831, 0.3046], ["H", "2a", 0.2381, 0.728, 0.6806], ["H", "2a", 0.2638, 0.2622, 0.0138], ["H", "2a", 0.2897, 0.4037, 0.278], ["H", "2a", 0.329, 0.2268, 0.5049], ["H", "2a", 0.3586, 0.2883, 0.6983], ["H", "2a", 0.3447, 0.5671, 0.2289], ["H", "2a", 0.3713, 0.7723, 0.5231], ["H", "2a", 0.3716, 0.5088, 0.4246], ["H", "2a", 0.419, 0.9808, 0.362], ["H", "2a", 0.4495, 0.6874, 0.6898], ["H", "2a", 0.4548, 0.5566, 0.9198]], "relaxed_in": "r²SCAN+rVV10", "starting_structure": "a measured one from the Crystallography Open Database"}, "ground_state": {"method": "r²SCAN+rVV10", "program": "dft", "energy_above_hull_meV_per_atom": 170}, "notes_on_the_results": {"notes": ["The lowest orders that were compared lie within 1 meV per magnetic atom of each other, so in this method the crystal would order only below about 10 K, if at all, unless other pairs of spins couple more strongly.", "The magnetic order is undecided, since the lowest states are too close to rank with confidence. One of them has opposed spins and no net moment, and the values are for another.", "This is the lowest state found from 11 collinear starts. The gap depends on the order: in r²SCAN+rVV10 and on the same k-points, another state, with opposed spins and no net moment, has a gap that is 0.08 eV wider."]}}